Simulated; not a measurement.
{"formula": "CH3OSCl", "space_group": "P2_1/c", "property": "electric field gradients and quadrupole couplings", "method": {"name": "r²SCAN+rVV10", "program": "dft", "known_error": "In our tests on 74 crystals, 83 quadrupole couplings of various elements lay typically 10% from the measured ones, and within 25% four times in five, though small ones can be far off."}, "notes": ["The gradients are for atoms at rest. Vzz is the tensor's principal value of largest size. A coupling is the size of eQVzz/h, for the isotope's tabulated quadrupole moment Q (Stone, IAEA, INDC(NDS)-0833, 2021). A site's number counts its element's sites in the structure's order.", "Our tests had no ²H. Where water or a CH₃, NH₃ or NH₄ group turns, a measured coupling is an average, and can be far smaller.", "The remaining notes are on the crystal's structure and ground state.", "In a crystal of molecules, the gap in r²SCAN+rVV10 was typically 35 to 45% narrower than by G₀W₀ in our tests."], "caution": "Some of these results are doubtful; see the notes after them.", "structure": {"cell": {"a": 5.188, "b": 8.077, "c": 10.171, "beta": 121.02}, "sites": [["C", "4e", 0.1266, 0.1502, 0.4001], ["H", "4e", 0.0006, 0.7359, 0.0722], ["H", "4e", 0.1772, 0.0356, 0.4649], ["H", "4e", 0.3338, 0.2069, 0.4186], ["O", "4e", 0.1634, 0.7368, 0.8789], ["S", "4e", 0.0857, 0.6025, 0.2997], ["Cl", "4e", 0.4789, 0.5139, 0.3004]], "relaxed_in": "r²SCAN+rVV10", "starting_structure": "a calculated one from the Materials Project"}, "values": {"sites": {"C": {"Vzz_1e21_V_per_m2": 2.48, "asymmetry": 0.04}, "H1": {"Vzz_1e21_V_per_m2": 2.76, "asymmetry": 0.03, "isotope": "2H", "quadrupole_coupling_size_MHz": 0.191, "highest_NQR_line_MHz": 0.145}, "H2": {"Vzz_1e21_V_per_m2": 2.8, "asymmetry": 0.02, "isotope": "2H", "quadrupole_coupling_size_MHz": 0.193, "highest_NQR_line_MHz": 0.146}, "H3": {"Vzz_1e21_V_per_m2": 2.69, "asymmetry": 0.04, "isotope": "2H", "quadrupole_coupling_size_MHz": 0.186, "highest_NQR_line_MHz": 0.141}, "O": {"Vzz_1e21_V_per_m2": 12.5, "asymmetry": 0.96, "isotope": "17O", "quadrupole_coupling_size_MHz": 7.75, "highest_NQR_line_MHz": 2.07}, "S": {"Vzz_1e21_V_per_m2": -21.4, "asymmetry": 0.66, "isotope": "33S", "quadrupole_coupling_size_MHz": 35.9, "highest_NQR_line_MHz": 19.2}, "Cl": {"Vzz_1e21_V_per_m2": 29.4, "asymmetry": 0.05, "Vzz_axis": "towards a neighbouring S", "isotope": "35Cl", "quadrupole_coupling_size_MHz": 58.1, "highest_NQR_line_MHz": 29.1}}}, "ground_state": {"method": "r²SCAN+rVV10", "program": "dft", "energy_above_hull_meV_per_atom": 264, "magnetic_order": "none"}, "notes_on_the_results": {"notes": ["Among the atoms of Cl, Vzz lies along 2 different directions.", "By Löwdin's projections, Cl's p orbital along the axis of Vzz holds 1.41 electrons, and the two across it 1.95 each on average. These counts move charge from anions to cations, so they compare only between sites with like neighbours, and to about 0.03 electron. In our tests such counts followed large changes of a gradient, but not always those of about 10%.", "Where the asymmetry is near 1, Vzz's sign and axis say little."]}, "run_times": {"this_property": ["r²SCAN+rVV10 single point with electric field gradients (28 atoms, 112 k-points): 13 s on 16 vCPUs (Intel Xeon).", "r²SCAN+rVV10 single point (28 atoms, 112 k-points): 10 s on 16 vCPUs (AMD EPYC).", "Together these used 6.1 vCPU-minutes."]}}